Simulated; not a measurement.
{"formula": "Co2Ir", "space_group": "Immm", "property": "Mössbauer parameters", "of": {"nucleus": "193Ir"}, "method": {"name": "r²SCAN", "program": "dft", "known_error": "These runs use the DFT code's usual PAW data, as the ground state did."}, "notes": ["The hyperfine field rests on the calculated magnetic order, leaves out its orbital and dipolar parts, which can be as large, and isn't given as a value. It has hardly been tested at this nucleus, and may be several times off.", "Spin–orbit coupling is left out, which can move the gradients at and beside Ir. In our tests it moved some heavy elements' by next to nothing, and Bi's in Bi₂Se₃ by over half.", "The gradients are those of the magnetic state, whose order, uneven filling of the orbitals or slight distortion can give a site a gradient or an asymmetry that the structure's symmetry forbids.", "The remaining notes are on the crystal's structure and ground state.", "r²SCAN puts the magnetic metals Cr, Fe and Co too low in energy beside many of their compounds, so one that has been made can seem unstable, most of all where that element is among its competing phases.", "The magnetic orders were compared without spin–orbit coupling, which is strong on Ir, and can change which is lowest.", "r²SCAN can give a metal moments that are too large, or that the real one lacks, and can choose the wrong order."], "caution": "The crystal's structure or ground state is in some doubt; see the notes after the results.", "values": {"sites": {"Ir": {"isomer_shift_mm_per_s": 0.64, "quadrupole_splitting_mm_per_s": -1.4, "Vzz_1e21_V_per_m2": -8.78, "asymmetry": 0.47, "Vzz_axis": "along a (towards a neighbouring Ir)", "contact_hyperfine_field_T": null}}}, "structure": {"cell": {"a": 2.65, "b": 3.601, "c": 7.781}, "sites": [["Co", "4i", 0, 0, 0.3313], ["Ir", "2a", 0, 0, 0]], "relaxed_in": "r²SCAN", "starting_structure": "a calculated one from the Alexandria database"}, "ground_state": {"method": "r²SCAN", "program": "dft", "energy_above_hull_meV_per_atom": 54, "magnetic_order": "ferromagnetic"}, "notes_on_the_results": {"notes": ["The parameters are for atoms at rest. Velocities are for the γ ray of 73 keV. The splitting has the sign of eQVzz, for the ground level's tabulated quadrupole moment Q of +751 mb (Stone, IAEA, INDC(NDS)-0833, 2021).", "At Ir the calculation gives a contact hyperfine field of −61.7 T, counted as positive along the crystal's net spin moment.", "By Löwdin's projections in the DFT code, Ir's d orbitals hold 8.11 electrons, and dxy + dx²−y² − (dxz + dyz)/2 − dz² is +0.09, with z along the axis of Vzz. These counts move charge from anions to cations, so they compare only between sites with like neighbours, and to about 0.03 electron. A positive imbalance makes Vzz more positive, but uneven p orbitals, which aren't counted, often outweigh it.", "The isomer shift is against Ir metal, from the density at the nucleus by a straight line that is fitted to the measured shifts of 7 sites. So few sites make the known error itself unsure, and five of them are complex ions, which we calculated in salts of our own choice.", "The remaining notes are on the crystal's structure and ground state.", "Another structure of this formula, one from Alexandria in space group Cm, lies 33 meV per atom below the crystal."]}, "run_times": {"this_property": ["r²SCAN single point with electric field gradients (3 atoms, 30,375 k-points, spin-polarised): 3.4 min on 16 vCPUs (Intel Xeon).", "r²SCAN single point with electric field gradients on a coarser k-mesh as a check (3 atoms, 11,664 k-points, spin-polarised): 67 s on 16 vCPUs (Intel Xeon).", "r²SCAN single point (3 atoms, 6,000 k-points, spin-polarised): 48 s on 16 vCPUs (Intel Xeon).", "Together these used 86 vCPU-minutes."]}}